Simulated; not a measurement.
{"film": "amorphous InGaZnO₄ of low density (4.75 g/cm³)", "defect": "an added O₂ molecule", "series": "O₂ molecules in amorphous InGaZnO₄ of low density (4.75 g/cm³), from site to site", "method": "Plane-wave PAW DFT in our DFT code, at the one k-point (¼, ¼, ¼) and at the film's own fixed lattice. r²SCAN found the structures, with the middle of a smooth cutoff at 330 eV in the searches and then at 540 eV. HSE06, DD-PBE0 and HISS are single points at those structures, at 510 eV. DD-PBE0 has 1/ε∞ = 0.337 of exact exchange, by the film's calculated ε∞, and HISS is a double range-separated hybrid. An even number of electrons was relaxed without spin, and then tested for a lower magnetic state in r²SCAN, but not in the hybrids. \"HSE06, relaxed\" is no single point, but has each structure converged again in HSE06. At each charge DFT relaxed starting structures about the site. Where a first round of those gave a form of the wanted sort, with an even number of electrons, a learned potential proposed more. The lowest form of that sort was taken, which needn't be the lowest in the cell. Where hops were searched, it then settled, step by step, into any lower minimum that it reaches with its charge kept, either over less than 0.2 eV or, if that minimum is no hop away, by a way no higher than its lowest hop. The film wasn't annealed about it. The two added O stay bonded: as a molecule at 0, a superoxide at −1 and a peroxide at −2. Unlike other even forms, the molecule was relaxed with spin, as a triplet, and has to keep at least 1.4 of its spin of 2 on its own atoms. Two separate added O may lie lower, and so may the charge −4, as two oxide ions. The first starts lay within about 3.5 Å of the chosen O, and were followed wherever they relaxed to. No dispersion correction was added, which would lower a molecule's energy in the film. Its turning and rattling are treated as harmonic vibrations, which is crude in a wide void. A formation energy has the Fermi level at the same method's conduction edge, counts O from ½O₂ at rest, and has Kumagai and Oba's correction for a charge's images. A level (q/q′) is the Fermi level at which those charges' lowest forms tie. Unless they say otherwise, levels are counted from the same method's conduction edge in the perfect cell, with its atoms at rest, so a positive one is in the band. The valence edge is that cell's highest filled level, and a level under it means that the holes would rather be in the band. Two charges' forms may lie at different places, and what is calculated from both then includes the energy of that move. The edges are from a 2×2×2 mesh through Γ. Electrons that spread over more than a quarter of the atoms are the band's, and give no value. Atoms' charges and spins, lengths and harmonic wavenumbers are r²SCAN's, the last with all but the defect's own atoms held. A free energy adds the ideal gases, those atoms' modes and an O₂'s spin states, less the chosen O's three modes for each O of the film that those atoms include or replace, and no other change in the film's vibrations or edges. To see whether the glass itself had relaxed, each of r²SCAN's forms was undone and relaxed, which can miss a gain. A form one hop away wasn't, and may include one. It's the end of a hop that was recorded, and others may end lower. In, Ga and Zn count as bonded to O, F or N within 2.65, 2.35 and 2.5 Å, and to Cl within 0.35 more. Two anions are bonded within 2.1 Å, or 2.3 with Cl. A metal's count of O leaves out an added O₂. Its bond to O is broken or made if it passes that length by 0.15 Å on both sides. Coordinates are in Å from the middle of the defect's anions, or from the O that has most of a lone hole, as are a form's distances to the chosen site and to other forms. The film's change leaves out any atom that is added or taken out, with its bonds.", "film's_making": "The film is modelled by 8 cubic, periodic and stoichiometric cells of 168 atoms, with no surface and no hydrogen of their own. A learned potential cooled each from a melt, at 10 K/ps from 1,900 to 700 K, in a swollen box that it then released, which left it less dense, with wider voids. r²SCAN relaxed the cells to zero pressure, though a cube keeps a shear stress of about 1 GPa, and aged them: it put a vacancy (neutral, and +2) or a proton at each O, or a hydride beside each metal atom, relaxed, undid that and relaxed again, and kept any form that was over 0.04 eV lower with no O–O or metal–metal bond. A wider search can still find lower ones. A sputtered or ALD film isn't made so, and its structure may differ.", "known_errors": "At 30 sites of ten such defects in three compositions, r²SCAN's search was repeated with up to twice the starts and other random shakes. Of their 55 forms, 51 kept their energy within 0.05 eV. The other four differed by 0.3 to 0.5 eV (20 to 35% of r²SCAN's mean gap), two each way, so a search can miss a lower form. In cells four times as large, relaxed again in r²SCAN at the lower cutoff and with no new search, 55 formation energies moved by 0.13 eV, and 39 levels by 0.12 (root mean squares; both about 9% of that gap). Those of charged added O, of two holes and of two trapped electrons moved by up to 0.5. At the same structures, 16 r²SCAN levels differed in VASP by 0.04 eV, and 47 formation energies by 0.08 (root mean squares; 3 and 6% of that gap). From each method's conduction edge, 27 two-electron levels of added O, and of N, F or Cl in an O's place, lay on average 0.60 eV higher in r²SCAN than in the RPA with G₀W₀'s edge, and 0.42 higher in HSE06 (20 and 14% of G₀W₀'s gap). DD-PBE0's and HISS's differed from the RPA's by 2 and 4% of it (root mean squares).", "lab_check": "No energy or level of this defect in an amorphous film was compared with a measurement, so those and their trends with composition are unchecked. We found no sound measured energy of a peroxide of In, Ga or Zn. In crystals, the enthalpies of making Li₂O₂, SrO₂ and BaO₂ from their metals' oxides and O₂ were compared with measured ones, at 298 K and with r²SCAN's harmonic modes. HSE06's were too high by 0.29 eV for each added O (a root mean square; 49% of their size), which misses our bar of 0.2 eV, DD-PBE0's by 49%, HISS's by 41% and r²SCAN's by 27%. HSE06's changes between metals were off by 17% of the measured changes, within our bar of 50%. HSE06's gap of amorphous InGaZnO₄ is 21% under measured ones, and DD-PBE0's and HISS's are 8 to 9% over.", "cell": {"atoms": "In24 Ga24 Zn24 O96", "side_Å": 13.98, "film's_density_g/cm³": 4.75}, "site": "cell 8, site 75, an O that was chosen beside its cell's widest void, though its defect then led to a lower form of the cell", "cell's_gap_eV": {"r²SCAN": 1.51, "HSE06": 2.61, "DD-PBE0": 4.13, "HISS": 3.47, "HSE06, relaxed": 2.66}, "calculated_static_permittivity_in_the_correction": 8.0, "charges": [{"charge": "0", "starting_structures": "28, of which 1 shared their charge with a band, or had another spin on the molecule", "it_is": "a triplet O₂ molecule", "bonds": ["O–O at 1.206 Å"], "its_anions": [{"atom": "O", "its_metals_(and_how_many_O_each_has)": "Zn at 2.42 Å (3 O)", "Bader_charge_e": -0.07, "spin": 0.91}, {"atom": "O", "its_metals_(and_how_many_O_each_has)": "none", "Bader_charge_e": 0.05, "spin": 1.03}], "from_the_chosen_site_Å": 4.05, "film's_change": {"furthest_move": "Zn by 0.09 Å"}, "its_own_atoms'_wavenumbers_cm⁻¹": [1598, 152, 76, 56, 35, 21], "formation_energy_eV": {"r²SCAN": -0.2, "HSE06": -0.03, "DD-PBE0": -0.02, "HISS": -0.03}, "to_add_for_a_free_energy_eV": {"against": "0.2 bar of O₂", "100 °C": 0.47, "250 °C": 0.64}}, {"charge": "−1", "starting_structures": "14, of which 2 shared their charge with a band, or had another spin on the molecule", "it_is": "a superoxide ion", "bonds": ["O–O at 1.324 Å"], "its_anions": [{"atom": "O", "its_metals_(and_how_many_O_each_has)": "Zn at 2.10 Å (4 O)", "Bader_charge_e": -0.33, "spin": 0.51}, {"atom": "O", "its_metals_(and_how_many_O_each_has)": "Zn at 1.96 Å (3 O)", "Bader_charge_e": -0.38, "spin": 0.46}], "from_the_chosen_site_Å": 4.29, "film's_change": {"furthest_move": "Zn by 0.33 Å"}, "atoms_within_3.5_Å_xyz": "O 0.01 -0.64 -0.18; O -0.01 0.64 0.18; Zn -1.21 1.80 -0.84; Zn -0.60 -1.25 -2.10; O -2.07 0.26 -1.96; O 0.94 -0.33 -3.13; O 0.62 -2.83 -1.80", "its_own_atoms'_wavenumbers_cm⁻¹": [1192, 447, 312, 202, 144, 66], "highest_filled_Kohn–Sham_level,_where_it's_over_the_valence_edge_and_lies_at_the_defect,_from_the_conduction_edge_eV": {"r²SCAN": 0.05, "HSE06": -1.17, "DD-PBE0": -2.76, "HISS": -2.16, "HSE06, relaxed": -1.09}, "formation_energy_eV": {"r²SCAN": -0.42, "HSE06": -0.46, "DD-PBE0": -1.08, "HISS": -0.87, "HSE06, relaxed": -0.5}, "of_which_the_images'_correction_in_r²SCAN_eV": 0.19, "to_add_for_a_free_energy_eV": {"against": "0.2 bar of O₂", "100 °C": 0.67}}, {"charge": "−2", "starting_structures": "40, of which 2 shared their charge with a band, or had no bond to hold it", "it_is": "a peroxide ion", "bonds": ["O–O at 1.482 Å"], "its_anions": [{"atom": "O", "its_metals_(and_how_many_O_each_has)": "Ga at 1.90 Å (3 O), In at 2.39 Å (4 O)", "Bader_charge_e": -0.75}, {"atom": "O", "its_metals_(and_how_many_O_each_has)": "Zn at 1.96 Å (3 O), Zn at 2.08 Å (3 O)", "Bader_charge_e": -0.66}], "from_the_chosen_site_Å": 4.88, "film's_change": {"furthest_move": "O by 1.32 Å", "move_over_0.5_Å": "3 O, 2 Ga and 1 In", "bonds_broken": "1 In–O, 1 Ga–O and 1 Zn–O", "bonds_made": "1 In–O and 1 Ga–O"}, "its_own_atoms'_wavenumbers_cm⁻¹": [877, 513, 439, 344, 287, 206], "highest_filled_Kohn–Sham_level,_where_it's_over_the_valence_edge_and_lies_at_the_defect,_from_the_conduction_edge_eV": {"r²SCAN": -0.76, "HSE06, relaxed": -1.85}, "formation_energy_eV": {"r²SCAN": -0.65, "HSE06": -0.73, "DD-PBE0": -1.91, "HISS": -1.42, "HSE06, relaxed": -0.84}, "of_which_the_images'_correction_in_r²SCAN_eV": 0.57, "to_add_for_a_free_energy_eV": {"against": "0.2 bar of O₂"}}], "between_the_charges'_forms_in_r²SCAN_Å": {"0 and −1": 1.3, "0 and −2": 7.1, "−1 and −2": 5.9}, "levels_from_the_conduction_edge_eV": {"(0/−2)": {"r²SCAN": -0.22, "HSE06": -0.35, "DD-PBE0": -0.94, "HISS": -0.69}, "(0/−1)": {"r²SCAN": -0.22, "HSE06": -0.43, "DD-PBE0": -1.06, "HISS": -0.84}, "(−1/−2)": {"r²SCAN": -0.22, "HSE06": -0.27, "DD-PBE0": -0.82, "HISS": -0.55, "HSE06, relaxed": -0.34}}, "correlation_energy_U,_the_second_electron's_level_less_the_first's_eV": {"r²SCAN": 0.0, "HSE06": 0.16, "DD-PBE0": 0.24, "HISS": 0.29}, "stablest_of_these_charges_at_the_conduction_edge,_before_any_hop": {"r²SCAN": "−2", "HSE06": "−2", "DD-PBE0": "−2", "HISS": "−2"}, "those_methods_agree_on_it": true, "notes": ["Adding this defect and undoing it lowered the cell by 1.11 eV in r²SCAN, so the search began again from the lower cell, in which the chosen O may have moved, and all values are counted from that.", "At charge 0, relaxing in HSE06 led to another structure, with a move of 1.0 Å, so that has no value.", "At charge −1, in r²SCAN, the highest filled level lies over the conduction edge or within 0.3 eV of it, so in a larger cell the band may take its electrons."], "note_on_the_runs": "A run of rough relaxations has up to four, with the time of all and the steps of the longest.", "run_times": ["rough r²SCAN relaxations of a search, in our DFT code, 32 runs (168 to 170 atoms): 61 to 3,097 s each on 8 vCPUs (AMD EPYC, AMD EPYC 9755, Intel Xeon).", "rough r²SCAN relaxations of a search, in our DFT code, 80 runs (168 to 170 atoms): 94 to 3,206 s each on 4 vCPUs (AMD EPYC, Intel Xeon).", "relaxations with a learned potential, and not DFT, 8 runs (170 atoms): 5 to 9 s each on one shared H100.", "r²SCAN relaxation and single point, in our DFT code, 7 runs (168 to 170 atoms): 238 to 1,124 s each on 8 vCPUs (AMD EPYC, AMD EPYC 9755, Intel Xeon).", "r²SCAN relaxation and single point, in our DFT code (170 atoms): 1,180 s on 16 vCPUs (AMD EPYC).", "single points in HSE06, DD-PBE0, HISS, with the search for lower states, in our DFT code, 4 runs (168 to 170 atoms): 42 to 155 s each on one H100.", "HSE06 relaxation and single point, in our DFT code, 4 runs (168 to 170 atoms): 24 to 88 s each on one H100.", "r²SCAN force constants by finite differences, in our DFT code, 4 runs (168 to 170 atoms): 680 to 3,105 s each on 8 vCPUs (Intel Xeon).", "the molecule O₂ in each method, in our DFT code (2 atoms): 75 s on one H200.", "single points in r²SCAN, HSE06, DD-PBE0, HISS, with the search for lower states, in our DFT code (168 atoms): 149 s on one H100.", "single points in HSE06, with the search for lower states, in our DFT code (168 atoms): 44 s on one H100."]}